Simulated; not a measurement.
{"formula": "YTaO4", "space_group": "C2/c", "property": "vacancy", "of": {"defect": "O vacancy", "site": ["O", "8f", 0.2426, 0.4686, 0.2118], "charge": 0}, "method": {"name": "r²SCAN supercell, relaxed in a fixed cell", "program": "dft", "known_error": "In 25 pure metals the vacancy's energy was 0.3 eV from the measured one on average and up to 1.1 eV off, and O's in twelve oxides 0.8 eV and up to 1.9; no alloy or metallic compound was checked, and of magnetic compounds only two oxides, whose O vacancies were 0.3 and 0.9 eV too high."}, "notes": ["It is in a supercell of 72 atoms that repeats every 10.1 Å.", "In the compound the chemical potential of O is at most its element's, and wherever it is lower, the vacancy costs less by as much.", "Only the neutral defect was calculated, though in a crystal with a gap a charged one may cost less.", "An element's sites are numbered in the order in which the structure lists them.", "The values leave out spin–orbit coupling.", "The remaining notes are on the crystal's structure and ground state.", "In a wide-gap oxide of Ti, V, Nb, Ta, Mo or W, the gap in r²SCAN is typically 0 to 15% below the measured edge of absorption, by our tests."], "structure": {"cell": {"a": 6.99, "b": 10.966, "c": 5.06, "beta": 130.65}, "sites": [["Y", "4e", 0, 0.1314, 0.25], ["Ta", "4e", 0, 0.6018, 0.25], ["O", "8f", 0.1575, 0.2903, 0.6607], ["O", "8f", 0.2426, 0.4686, 0.2118]], "relaxed_in": "r²SCAN", "starting_structure": "a calculated one from the Materials Project"}, "values": {"formation_energy_with_its_atom_put_in_its_element_eV": 6.38, "the_same_with_no_atom_moved_eV": 6.47, "element_as": "O₂ molecules", "change_of_net_moment_muB": 0.0}, "ground_state": {"method": "r²SCAN", "program": "dft", "energy_above_hull_meV_per_atom": 0, "magnetic_order": "none"}, "notes_on_the_results": {"notes": ["Of the sites that DFT relaxed, the cheapest is O2.", "Relaxing moves the nearest atom, Ta, by under 0.01 Å.", "The crystal's gap in r²SCAN is 4.65 eV, and the vacancy leaves 2.0 electrons in it, about 2.7 eV above the valence band.", "A learned potential (PET-OMat) gave DFT its first guesses, and found no other low minimum by pushing the atoms around this vacancy. Also relaxed: O1, 0.34 eV higher (its largest move is O's 0.26 Å and its highest filled level lies about 2.9 eV above the valence band)."]}, "run_times": {"this_property": ["The learned potential PET-OMat, relaxations of a supercell with a vacancy (71 atoms, 2 defect positions): 77 s on 16 vCPUs (AMD EPYC).", "r²SCAN relaxation in a fixed cell, 3 runs (9 k-points): from 32 s (72 atoms, 5 steps) to 52 s (71 atoms, 8 steps) on 16 vCPUs (AMD EPYC), summing to 2.2 min.", "r²SCAN single point, 7 runs (71 atoms): from 21 s (9 k-points) to 53 s (24 k-points) on 16 vCPUs (AMD EPYC), summing to 4.8 min.", "r²SCAN single point, 2 runs (12 atoms): 10 s (54 k-points) and 27 s (144 k-points) on 4 vCPUs (AMD EPYC).", "Together these used 2.3 vCPU-hours.", "Its runs, timed or not, include those on the perfect crystal, but not any shared ones behind its element's energy."]}}